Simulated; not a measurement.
{"title": "On bare bixbyite Sc₂O₃(111), one Sc atom takes 2 Me₂amd", "sort": "removal by an acid", "process": "A model of a step in thermal atomic layer etching. Materials and reagents are varied systematically, so this pair needn't be a known or workable etch.", "surface": "bare bixbyite Sc₂O₃(111). The reacting atom is one of the top Sc atoms, chosen for its low coordination. It starts with 5 O as neighbours.", "notation": "Each energy is that of its equation's right side less the left, so it's negative where energy is released. What isn't in square brackets is a gas. Me₂amd is N,N'-dimethylacetamidinate.", "series": [{"series": "On oxides, a metal atom takes 2 Me₂amd", "what_changes": "the surface", "here": "bare bixbyite Sc₂O₃(111)"}, {"series": "On the (111) face of a bixbyite oxide, a metal atom takes 2 Me₂amd", "what_changes": "the compound", "here": "Sc₂O₃"}, {"series": "On bare bixbyite Sc₂O₃(111), one Sc atom takes 2 of an anionic ligand", "what_changes": "the ligand", "here": "Me₂amd"}, {"series": "On bare bixbyite Sc₂O₃(111), one Sc atom takes one Me₂amd after another", "what_changes": "their number", "here": 2}], "method": {"slab": "The slab was cut from the crystal, at r²SCAN+rVV10's lattice, as a stoichiometric and nonpolar one whose ending the learned potential PET-MAD chose. Both its sides were relaxed in r²SCAN+rVV10 before its lowest atoms were held. For this record DFT relaxed all but the 34 held atoms of the slab's 120 (Sc₄₈O₇₂), in a periodic cell of 13.88 by 13.88 Å at 60° (1.67 nm²) that is 27.5 Å high.", "dft": "Plane-wave PAW DFT in our DFT code, with a cutoff of 570 eV (around which the plane waves fade out), the Γ point alone, Gaussian smearing of 0.02 eV and a dipole correction. Each gas is one molecule in a box, at the same cutoff. Structures were converged on r²SCAN+rVV10's own forces, to 0.03 eV/Å unless a doubt says otherwise, by our optimiser, in which a learned potential only chooses the next point. Each energy is then a single point with a search for lower electronic states, magnetic ones included. The values in HSE06-D3(BJ), rev-vdW-DF2, RPBE and ωB97M-V are such single points on r²SCAN+rVV10's structures, and not those methods' own minima or saddles. RPBE has no dispersion term, so can put a state that dispersion binds, as it does a large adsorbed molecule, far too high.", "search": "Each changed surface was searched with the potential PET-MAD-S 1.6, learned from r²SCAN without spin, with D3(BJ) added, in 432 to 528 relaxations from random starts, short hot dynamics, ligands placed anew, hops of anions and hops of protons. Only forms in which every ligand is whole and bonded to the reacting atom, and no other metal atom has moved by over 1.6 Å, were counted. Those counts include a deeper search, from new starts and with more moves of anions, for the surface with 1 Me₂amd on its Sc atom and 1 H on its O atoms and the surface with 2 Me₂amd on its Sc atom and 2 H on its O atoms. More starts were then made from these states' forms and their relatives' (with other ligands, or more or fewer, on this slab or a like one), and most were first relaxed and ranked with a second learned potential. Such a start led DFT to the given form of [the surface with 2 Me₂amd on its Sc atom and 2 H on its O atoms]. This record's counts and times leave out that ranking, and the starts that weren't kept. Molecules' shapes and spins were searched with the learned potential OrbMol-v2. DFT relaxed the lowest one or few of each, and its own lowest is given. A lower form may exist."}, "known_errors": ["This sort missed our check against whether acetylacetone etches oxide powders continuously, a little or not at all, which tests only an order. Over 9 cases, the energy of an atom's whole removal from one flat face in r²SCAN+rVV10 put 7 of 20 like pairs (35%) in the measured order, where the mark was 75% and chance gives 50%. So these energies alone don't tell which oxides an acid etches. No other acid was tested. Split afterwards, 4 of 6 pairs of one valence were right, but only 3 of the other 14. The likely reason is that these energies lack the entropy of the gas that is used up, and so favour a metal that takes more ligands.", "A search with twice the effort and another seed led DFT to a form of one of the changed surfaces over 0.1 eV lower in 11 of 46 repeated cases (by up to 1.33 eV). Those repeats were made without any deeper search. On halides, slabs with 1.5 to 2.1 times the atoms changed 12 cases' energies by 0.076 eV on average (2.1% of their mean size), and by at most 0.22. VASP, on the same structures and where it found the same total moments, changed 26 cases' energies by 0.035 eV on average (1.3% of their mean size), and by at most 0.18. A finer k-mesh changed 24 cases' energies by 0.007 eV on average (0.2% of their mean size), and by at most 0.08.", "With two or more ligands on the atom, one search alone can miss a far lower form. ", "Molecules and crystals passed our check of the changes between like cases, against measured or tabulated enthalpies, which include the vibrations that these energies lack. r²SCAN+rVV10's mean errors, with their shares of the enthalpies' mean size, were 0.17 eV (5%) for 19 sublimations of halides, 0.10 eV (9%) for 13 gaseous dimers and adducts, 0.31 eV (33%) for 9 gas reactions that each exchange two to four F for Cl (half of it from InF₃ alone) and 0.33 eV (35%) for 4 reactions that form gaseous acetylacetonates. In the first two groups its values mostly lie above the enthalpies. On r²SCAN+rVV10's structures the four shares were 4, 8, 50 and 52% in HSE06-D3(BJ); 11, 10, 39 and 46% in rev-vdW-DF2; 43, 42, 41 and 53% in RPBE; 4, 5, 35 and 24% in ωB97M-V.", "Energies are electronic ones, extrapolated to no smearing, with no zero-point, thermal or entropy terms and no spin–orbit coupling. They hold for this slab and coverage, and the slab's size wasn't varied for this case.", "These are differences between minima. No barrier was calculated, nor any decomposition of the ligands, and each gas is the one written molecule, though some would condense or form larger ones."], "values": [{"quantity": "energy to take up the last ligand from its acid", "definition": "[the surface with 1 Me₂amd on its Sc atom and 1 H on its O atoms] + H(Me₂amd) → [the surface with 2 Me₂amd on its Sc atom and 2 H on its O atoms]", "eV": {"r²SCAN+rVV10": -0.65, "HSE06-D3(BJ)": -0.69, "rev-vdW-DF2": -0.38, "RPBE": 1.04, "ωB97M-V": -0.69}, "agreement": "The 4 methods with dispersion agree on the sign, and span 0.31 eV, or 48% of r²SCAN+rVV10's value. RPBE, without dispersion, has the opposite sign to r²SCAN+rVV10."}], "notes": ["In the search for the surface with 1 Me₂amd on its Sc atom and 1 H on its O atoms, the learned potential met a form 0.27 eV below its own lowest, in which a ligand was no longer bonded to the reacting atom, and which DFT didn't calculate. That form was passed over, so the state may be metastable.", "In the search for the surface with 2 Me₂amd on its Sc atom and 2 H on its O atoms, the learned potential met a form 1.93 eV below the given one, in which a ligand was no longer bonded to the reacting atom, and which DFT didn't calculate. That form was passed over, so the state may be metastable."], "states": {"about": "All of these are r²SCAN+rVV10's, unless a key names another method. An atom's number is its place in the cell, and a bonded neighbour is any atom within about 1.3 times the sum of the covalent radii. A slab's gap and edges are those of the whole thin slab at its k-points, surface states and underside included, so they aren't the material's own. The dipole is the whole cell's, and is positive where its positive end is on top. Numbers differ from state to state. Positions are those of the reacting atom, its ligands and their bonded neighbours, or of the atoms around a vacancy, with the vacuum along +z.", "each": [{"state": "the starting surface", "formula": "Sc₄₈O₇₂", "bonded_neighbours_Å": {"Sc23": "O100 2.03, O74 2.04, O104 2.08, O101 2.09, O83 2.23"}, "bonds_that_tie_it_to_the_surface_Å": {"Sc23": [2.03, 2.04, 2.08, 2.09, 2.23]}, "bader_charges_e": {"Sc23": 2.08}, "gap_eV": {"r²SCAN+rVV10": 4.13, "HSE06-D3(BJ)": 5.11}, "band_edges_from_the_vacuum_eV": {"r²SCAN+rVV10": {"highest_filled": -6.4, "lowest_empty": -2.27}, "HSE06-D3(BJ)": {"highest_filled": -7.08, "lowest_empty": -1.97}}, "dipole_e_Å": 0.0, "positions_Å": "Sc23 18.87 11.12 12.78; O74 19.23 11.01 10.78; O83 17.01 12.08 12.01; O100 17.41 9.79 13.26; O101 19.23 13.15 13.15; O104 20.63 10.08 13.15"}, {"state": "the surface with 1 Me₂amd on its Sc atom and 1 H on its O atoms", "formula": "Sc₄₈C₄H₁₀N₂O₇₂", "other_starts_relaxed_by_dft_lie_higher_by_eV": [0.0, 0.0, 0.06], "bonded_neighbours_Å": {"Sc23": "O101 2.03, O104 2.10, O74 2.12, O83 2.16, O100 2.24, N125 2.34", "H136": "O100 0.97"}, "bonds_that_tie_it_to_the_surface_Å": {"Sc23": [2.03, 2.1, 2.12, 2.16, 2.24]}, "ligands'_bonds_to_metal_atoms_Å": ["Me₂amd: N121–Sc22 2.36, N125–Sc23 2.34"], "rise_from_its_starting_place_Å": 0.08, "bader_charges_e": {"Sc23": 2.1, "N121": -1.29, "N125": -1.3, "sum over the ligands": -0.74}, "gap_eV": {"r²SCAN+rVV10": 3.42, "HSE06-D3(BJ)": 4.23}, "dipole_e_Å": 0.45}, {"state": "the surface with 2 Me₂amd on its Sc atom and 2 H on its O atoms", "formula": "Sc₄₈C₈H₂₀N₄O₇₂", "other_starts_relaxed_by_dft_lie_higher_by_eV": [0.16, 0.16, 0.29, 1.45, 1.45, 1.59, 1.78], "bonded_neighbours_Å": {"Sc23": "O100 1.99, O101 2.08, O104 2.15, O83 2.23, H122 2.26, N127 2.35, N138 2.54", "H121": "O99 0.96", "H122": "O104 1.01, Sc23 2.26"}, "bonds_that_tie_it_to_the_surface_Å": {"Sc23": [1.99, 2.08, 2.15, 2.23]}, "ligands'_bonds_to_metal_atoms_Å": ["Me₂amd: N123–Sc37 2.30, N123–Sc43 2.74, N127–Sc23 2.35", "Me₂amd: N138–Sc22 2.41, N138–Sc23 2.54, N142–Sc27 2.30"], "rise_from_its_starting_place_Å": 0.52, "bader_charges_e": {"Sc23": 2.1, "N123": -1.27, "N127": -1.26, "N138": -1.29, "N142": -1.3, "sum over the ligands": -1.47}, "gap_eV": {"r²SCAN+rVV10": 3.42, "HSE06-D3(BJ)": 4.24}, "band_edges_from_the_vacuum_eV": {"r²SCAN+rVV10": {"highest_filled": -4.93, "lowest_empty": -1.5}, "HSE06-D3(BJ)": {"highest_filled": -5.45, "lowest_empty": -1.2}}, "dipole_e_Å": 0.86, "positions_Å": "Sc22 15.67 10.64 12.78; Sc23 18.69 11.21 13.30; Sc27 17.36 14.04 12.73; Sc37 20.74 8.07 12.66; Sc43 22.58 10.75 12.80; O83 17.04 12.05 12.06; O99 15.52 6.98 13.73; O100 17.49 9.64 13.07; O101 19.20 13.23 13.24; O104 20.46 10.22 12.60; H121 15.57 7.14 14.68; H122 20.10 10.48 11.69; N123 21.48 9.02 14.63; C124 22.51 8.12 15.13; C125 21.04 9.99 15.47; C126 21.81 10.15 16.77; N127 20.01 10.77 15.19; C128 19.67 11.83 16.15; H129 23.48 8.59 15.30; H130 22.23 7.60 16.05; H131 22.66 7.32 14.38; H132 21.51 11.03 17.33; H133 21.66 9.28 17.40; H134 22.88 10.22 16.57; H135 20.49 12.55 16.28; H136 19.40 11.44 17.13; H137 18.82 12.39 15.77; N138 16.67 11.39 14.84; C139 16.66 10.24 15.75; C140 15.98 12.47 15.25; C141 14.98 12.33 16.38; N142 16.15 13.63 14.64; C143 15.45 14.78 15.19; H144 16.84 10.53 16.79; H145 15.71 9.69 15.72; H146 17.45 9.56 15.44; H147 14.15 13.02 16.27; H148 14.58 11.32 16.42; H149 15.46 12.54 17.35; H150 15.51 14.83 16.28; H151 14.37 14.82 14.93; H152 15.92 15.68 14.80"}, {"state": "H(Me₂amd)", "formula": "C₄H₁₀N₂", "other_starts_relaxed_by_dft_lie_higher_by_eV": [0.05], "bonded_neighbours_Å": {"H1": "N2 1.00"}, "bader_charges_e": {"H1": 0.39, "N6": -1.24}}]}, "run_times": ["r²SCAN+rVV10 relaxation in our DFT code, with the learned potential PET-MAD choosing the steps, 13 runs (120 to 152 atoms): 40 to 261 s each on 16 vCPUs (AMD EPYC, AMD EPYC 9755, Intel Xeon).", "r²SCAN+rVV10 single point in our DFT code, with a search for lower electronic states, 13 runs (120 to 152 atoms): 96 to 386 s each on 16 vCPUs (AMD EPYC, AMD EPYC 9755, Intel Xeon, Intel Xeon 6975P-C).", "search for low forms with the learned potential PET-MAD and D3(BJ), 6 runs (122 to 152 atoms): 2,009 to 4,385 s each on 16 vCPUs (AMD EPYC, Intel Xeon).", "search for low forms with the learned potential PET-MAD and D3(BJ) (120 atoms): 2,030 s on 32 vCPUs (Intel Xeon).", "rev-vdW-DF2 single point in our DFT code, with a search for lower electronic states, 3 runs (120 to 152 atoms): 44 to 166 s each on 16 vCPUs (AMD EPYC, AMD EPYC 9755, Intel Xeon 6975P-C).", "RPBE single point in our DFT code, with a search for lower electronic states, 3 runs (120 to 152 atoms): 34 to 134 s each on 16 vCPUs (AMD EPYC, AMD EPYC 9755).", "HSE06-D3(BJ) single point in our DFT code, with a search for lower electronic states (120 atoms): 22 s on one H200.", "ωB97M-V single point in our DFT code, with a search for lower electronic states (120 atoms): 44 s on one H200.", "HSE06-D3(BJ) single point in our DFT code, with a search for lower electronic states, 2 runs (136 to 152 atoms): 24 to 33 s each on one H100.", "ωB97M-V single point in our DFT code, with a search for lower electronic states, 2 runs (136 to 152 atoms): 52 to 57 s each on one H100.", "search for a molecule's low forms with the learned potential OrbMol-v2 (16 atoms): 80 s on 8 vCPUs (AMD EPYC).", "r²SCAN+rVV10 relaxation of a molecule in our DFT code, with the learned potential OrbMol-v2 choosing the steps, 2 runs (16 atoms): 28 to 30 s each on 16 vCPUs (AMD EPYC).", "r²SCAN+rVV10 single point of a molecule in our DFT code, with a search for lower electronic states, 2 runs (16 atoms): 45 to 47 s each on 8 vCPUs (AMD EPYC).", "rev-vdW-DF2 single point of a molecule in our DFT code, with a search for lower electronic states (16 atoms): 47 s on 8 vCPUs (AMD EPYC).", "RPBE single point of a molecule in our DFT code, with a search for lower electronic states (16 atoms): 29 s on 8 vCPUs (AMD EPYC).", "HSE06-D3(BJ) single point of a molecule in our DFT code, with a search for lower electronic states (16 atoms): 27 s on 16 vCPUs (AMD EPYC).", "ωB97M-V single point of a molecule in our DFT code, with a search for lower electronic states (16 atoms): 129 s on 16 vCPUs (AMD EPYC)."]}